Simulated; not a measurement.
{"formula": "AgAuAl2Te4", "space_group": "I-42m", "property": "effective masses", "method": {"name": "r²SCAN+rVV10 without spin–orbit coupling or phonons, as the bare bands' conductivity masses, averaged over each edge's carriers at 300 K", "program": "The DFT code and BoltzTraP2 26.3.1", "known_error": "In our tests against HSE06 with spin–orbit coupling, r²SCAN's mean masses were 8% off for the electrons of 12 semiconductors and 13% off for the holes of nine, which were mostly too light."}, "notes": ["A carrier's mass is the harmonic mean over directions.", "The distance to the next band is the least at one k-point, among the states within 0.1 eV of the edge.", "Spin–orbit coupling on its heavy atoms can change the masses markedly.", "Spin–orbit coupling splits a degenerate valence top, and can make the holes' density-of-states mass lighter.", "The remaining notes are on the crystal's structure and ground state.", "r²SCAN+rVV10 puts Cu's and Ag's filled d levels too high, so such a compound's gap is typically 0.6 to 1.1 eV too narrow, and can close.", "With spin–orbit coupling a gap in r²SCAN+rVV10 is usually too narrow, so it needn't be nearer the real one than the gap without."], "values": {"electron_mass_mₑ": 0.13, "electron_masses_by_direction_mₑ": {"in the ab plane": 0.11, "along c": 0.18}, "electron_density_of_states_mass_mₑ": 0.12, "effective_density_of_conduction_states_at_300_K_per_cm3": 1.1e+18, "conduction_bottom_at": "Γ", "distance_to_the_next_conduction_band_eV": 0.96, "hole_mass_mₑ": 0.5, "hole_masses_by_direction_mₑ": {"in the ab plane": 0.49, "along c": 0.51}, "hole_density_of_states_mass_mₑ": 1.1, "effective_density_of_valence_states_at_300_K_per_cm3": 2.9e+19, "valence_top_at": "Γ", "distance_to_the_next_valence_band_eV": 0.0}, "structure": {"cell": {"a": 6.105, "c": 12.846}, "sites": [["Ag", "2a", 0, 0, 0], ["Au", "2b", 0, 0, 0.5], ["Al", "4d", 0, 0.5, 0.25], ["Te", "8i", 0.2482, 0.2482, 0.3694]], "relaxed_in": "r²SCAN+rVV10", "starting_structure": "a calculated one from the Alexandria database"}, "ground_state": {"method": "r²SCAN+rVV10", "program": "dft", "energy_above_hull_meV_per_atom": 53, "magnetic_order": "none"}, "notes_on_the_results": {"notes": ["Two bands meet at the valence top, to within 5 meV."]}, "run_times": {"this_property": ["r²SCAN+rVV10 single point with band energies (8 atoms, 5×5×5 k-mesh, bands at 30 k-points): 16 s on 4 vCPUs (AMD EPYC).", "r²SCAN+rVV10 single point with band energies, 5 runs (8 atoms, 5×5×5 k-mesh): from 9 s (bands at 245 k-points) to 15 s (bands at 320 k-points) on 16 vCPUs (AMD EPYC), summing to 63 s.", "BoltzTraP2, band interpolation and Boltzmann transport (8 atoms, 3 bands, 619 irreducible k-points): 13 s on 4 vCPUs (AMD EPYC).", "Together these used 19 vCPU-minutes."]}}